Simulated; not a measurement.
{"formula": "Zr3RhIrIn3", "space_group": "P-6", "property": "Mössbauer parameters", "of": {"nucleus": "193Ir"}, "method": {"name": "r²SCAN", "program": "dft", "known_error": "These runs use's own PAW data, which differ from the ground state's."}, "notes": ["Spin–orbit coupling is left out, which can move the gradients at and beside Ir and In. In our tests it moved some heavy elements' by next to nothing, and Bi's in Bi₂Se₃ by over half."], "structure": {"cell": {"a": 7.469, "c": 3.33}, "sites": [["Zr", "3j", 0.0911, 0.3353, 0], ["Rh", "1b", 0, 0, 0.5], ["Ir", "1d", "1/3", "2/3", 0.5], ["In", "3k", 0.4332, 0.3304, 0.5]], "relaxed_in": "r²SCAN", "starting_structure": "a calculated one from the Open Quantum Materials Database"}, "values": {"sites": {"Ir": {"isomer_shift_mm_per_s": 1.76, "quadrupole_splitting_mm_per_s": 4.32, "Vzz_1e21_V_per_m2": 28.0, "asymmetry": 0, "Vzz_axis": "along c"}}}, "ground_state": {"method": "r²SCAN", "program": "dft", "energy_above_hull_meV_per_atom": 0, "magnetic_order": "none"}, "notes_on_the_results": {"notes": ["The parameters are for atoms at rest. Velocities are for the γ ray of 73 keV. The splitting has the sign of eQVzz, for the ground level's tabulated quadrupole moment Q of +751 mb (Stone, IAEA, INDC(NDS)-0833, 2021).", "By Löwdin's projections in the DFT code, Ir's d orbitals hold 8.00 electrons, and dxy + dx²−y² − (dxz + dyz)/2 − dz² is +0.03, with z along the axis of Vzz. These counts move charge from anions to cations, so they compare only between sites with like neighbours, and to about 0.03 electron. A positive imbalance makes Vzz more positive, but uneven p orbitals, which aren't counted, often outweigh it.", "The isomer shift is against Ir metal, from the density at the nucleus by a straight line that is fitted to the measured shifts of 7 sites. So few sites make the known error itself unsure, and five of them are complex ions, which we calculated in salts of our own choice."]}, "run_times": {"this_property": ["r²SCAN single point with electric field gradients (8 atoms, 3,025 k-points): 76 s on 4 vCPUs (Intel Xeon).", "r²SCAN single point with electric field gradients on a coarser k-mesh as a check (8 atoms, 1,425 k-points): 58 s on 4 vCPUs (Intel Xeon).", "r²SCAN single point (8 atoms, 735 k-points): 37 s on 4 vCPUs (AMD EPYC).", "Together these used 11 vCPU-minutes."]}}